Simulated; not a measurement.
{"formula": "La3Ni2Al2", "space_group": "Pbcm", "property": "relaxed structure and formation energy", "method": {"name": "r²SCAN", "program": "dft", "known_error": "On alloys and other crystals with few anions or none in our tests, it missed measured formation enthalpies by 0.05 eV per atom and volumes by 1.5% on average. Its competing phases and elements may have used any of our builds. Put on one zero, their energies agreed within 0.13 meV per atom in nine of ten, but about one magnetic run in fifty ended in another state."}, "notes": ["A learned potential took the relaxation's first steps, and DFT finished it. No distortion of lower symmetry was looked for, except any that an order of spins or orbitals brings, so the crystal may be unstable against one.", "The hull is built from a list of measured and predicted phases of these elements, in the same method. Most of those were relaxed by a learned potential and then loosely by DFT, which in a few left the potential's cell as it was.", "In our tests the cohesive energies of 22 transition metals missed by 0.4 eV per atom on average, and a compound carries its elements' errors in proportion.", "The states at the Fermi level are averaged over about 0.1 eV.", "A label such as La1 counts that element's sites, in the structure's order.", "The formation energy is relative to double hcp La, ferromagnetic fcc Ni and fcc Al.", "Our list of phases has no other structure of this formula, so none was compared."], "structure": {"cell": {"a": 5.799, "b": 8.469, "c": 13.144}, "sites": [["La", "4d", 0.1885, 0.2487, 0.25], ["La", "8e", 0.3332, 0.5969, 0.5939], ["Ni", "8e", 0.1034, 0.5345, 0.0868], ["Al", "4c", 0.1397, 0.25, 0], ["Al", "4d", 0.3, 0.6016, 0.25]], "relaxed_in": "r²SCAN", "before_relaxation": {"source": "a guess, made by putting other elements into another crystal's structure, and relaxing or resizing it with learned potentials", "space_group": "Pbcm", "cell": {"a": 5.785, "b": 8.482, "c": 13.15}, "sites": [["La", "4d", 0.1886, 0.247, 0.25], ["La", "8e", 0.3313, 0.5982, 0.5955], ["Ni", "8e", 0.1033, 0.529, 0.0866], ["Al", "4c", 0.1415, 0.25, 0], ["Al", "4d", 0.295, 0.5981, 0.25]]}}, "values": {"formation_energy_eV_per_atom": -0.419, "energy_above_hull_meV_per_atom": 40, "cohesive_energy_eV_per_atom": 4.46, "band_gap_eV": 0.0, "states_at_fermi_level_per_eV_per_atom": 0.76, "unenhanced_sommerfeld_coefficient_mJ_per_K2_per_mol_of_atoms": 1.79, "density_g_per_cm3": 6.05, "volume_Å3_per_atom": 23.06, "magnetic_order": "none", "dimensions_of_bonding": 3, "is_polar": false, "nearest_neighbours_Å": {"Ni–Al": 2.5, "La–Ni": 2.77, "La–Al": 3.06}, "neighbours": {"La1": "5 Al at 3.06 to 3.30 Å, 4 Ni (2 at 3.27 and 2 at 3.28 Å) and 6 La (2 at 3.67, 2 at 3.69 and 2 at 3.88 Å)", "La2": "4 Ni (2 at 2.77, 1 at 3.40 and 1 at 3.45 Å, the nearest two 57° apart), 5 Al at 3.28 to 3.54 Å and 5 La at 3.54 to 3.88 Å", "Ni": "3 Al (1 at 2.50, 1 at 2.57 and 1 at 2.67 Å), 1 Ni at 2.64 Å and 6 La (2 at 2.77 and 4 at 3.27 to 3.45 Å)", "Al1": "4 Ni (2 at 2.57 and 2 at 2.67 Å) and 8 La at 3.28 to 3.54 Å", "Al2": "2 Ni at 2.50 Å (119° apart) and 7 La at 3.06 to 3.40 Å"}, "lowest_mixture_of_other_formulas": [{"formula": "LaNiAl", "space_group": "C2/m", "share_of_atoms": 0.758, "formation_energy_eV_per_atom": -0.532, "structure_is_from": "OQMD"}, {"formula": "La3Al", "space_group": "P6_3/mmc", "share_of_atoms": 0.132, "formation_energy_eV_per_atom": -0.259, "structure_is_from": "the Materials Project"}, {"formula": "La7Ni3", "space_group": "P6_3mc", "share_of_atoms": 0.11, "formation_energy_eV_per_atom": -0.2, "structure_is_from": "the Materials Project"}], "energy_above_that_mixture_meV_per_atom": 40}, "notes_on_the_results": {"notes": ["The relaxed crystal is itself among the listed phases, one built by analogy with a form of La₃Ni₂Ga₂.", "No lower state came from starting with parallel or opposed spins."]}, "run_times": {"relaxation_and_ground_state": ["The learned potential PET-OMat, first guess at the structure, which DFT may not use (28 atoms): 13 s on 4 vCPUs (Intel Xeon).", "r²SCAN single point (28 atoms, 16 k-points, spin-polarised): 2.5 min on 4 vCPUs (Intel Xeon).", "r²SCAN single point, 10 runs: from 17 s (28 atoms, 48 k-points, light settings) to 63 s (56 atoms, 24 k-points, spin-polarised, light settings) on 16 vCPUs, summing to 5.9 min.", "r²SCAN relaxation (28 atoms, 60 k-points, 5 steps): 39 s on 16 vCPUs (Intel Xeon).", "r²SCAN single point with band energies (28 atoms, 105 k-points, bands at 100 k-points): 60 s on 16 vCPUs (Intel Xeon).", "Together these used 2.2 vCPU-hours."]}}